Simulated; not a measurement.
{"what": "The passage of one F atom through graphene with a 21.8° tilt boundary of pentagons and heptagons.", "series": ["Non-metal atoms through graphene with a 21.8° tilt boundary of pentagons and heptagons (the atom changes)", "F atoms through openings in graphene (the opening changes)"], "method": "Plane-wave PAW DFT in VASP 6.6.1, with Gaussian smearing of 0.05 eV, and a correction of the energy for the cell's dipole. Structures, and every value that names no other method, are from r²SCAN+rVV10 on a shifted 2×2 k-mesh, at its own lattice constant. Structures, paths and vibrations are on quicker settings (450 eV, coarser grids and softer datasets), and the values under energies are single points at 500 eV. At each minimum and top the next lower total moment was tried too. So was the next higher, if the free guest and the empty sheet have that much, if moments were opposed, or if the gap for turning a spin was under 1.2 eV. Where a low-lying state had two or more unpaired electrons on separate atoms, one start with those opposed was tried as well. The values of HSE06+D3(BJ), rev-vdW-DF2, RPBE+D3(0) are single points at those structures, from r²SCAN+rVV10's lowest spin state and any of another total within 0.4 eV, and not their own minima or saddles. D3 is added by the library dftd3, with no three-body term. Each value under energies includes the change that r²SCAN+rVV10 gave on a shifted 4×4 k-mesh. The periodic cell is neutral, with one guest, and the sheet free-standing, with no substrate or field. Spin is collinear, with no spin–orbit coupling. Energies are static, with no zero-point or thermal terms, except where they say so.", "search": "The learned potential PET-MAD-S 1.6 proposed the structures: it dropped the atom on up to ten spots of each face (or of one, where they're alike) and put it at 16 random places in the sheet, all within 2.3 Å of the defect's middle, and relaxed 5 ways through, of which 1 had its minima relaxed in DFT. The minima and tops given here were then relaxed in r²SCAN+rVV10, with every atom free and the cell fixed, by our own optimiser. A hop's images were roughly relaxed across it, each with a spring to its proposed place, and its saddle was then converged with no spring. A saddle's order was tested only in the guest's own vibrations. The atom was also dropped into the widest channel in r²SCAN+rVV10 itself, and straight over the potential's best landing if that lay within the sheet and no other drop had reached it. The path is the lowest over all those hops, which may be joined through copies by symmetry. Hops that looked far lower than the highest weren't climbed. No path was tried on which the atom stays behind in place of one of the sheet's, or carries one away, so a lower route may exist.", "lab_check": "This kind missed its only measured barrier: r²SCAN+rVV10 gives 4.2 eV for H through flat graphene, four times the 1.0 eV that one lab infers for it (Sun et al., arXiv:1912.09220), perhaps of another process. H's binding to graphene is within 3% of a value inferred from its lifetime on graphite, and Si's bond in graphene's vacancy within 4% of its imaged length. Six of seven observed sites or moments are right. The exception is H on h-BN, which is seen on B in a thin film, and here rests unbonded. Nothing is checked for the chalcogenides, or for a barrier at a defect.", "known_errors": "The search can miss a lower path or minimum. Two random cases that were searched again, harder and from another seed, gave the same within 1 meV, which is too few to say how often. The cell's size is still untested for atoms. The other functionals are at the main one's lattice constant, so part of their spread is strain. In graphene and h-BN, RPBE gains about 0.8 eV for each Å by which the sheet's bonds lengthen in all, which can be most of a low barrier, and rev-vdW-DF2 a third of that. ", "definitions": "A minimum counts if the guest has pulled none of the sheet's atoms from its place and lies within 3.1 Å of the defect's axis, or else only where no other was found. A landing is the lowest such one that an atom dropped from that side relaxed into, which can lie within the sheet, or any lower one on the paths at over 0.5 Å from the middle on that side, if the way from there has the same top. A barrier is the path's top over that landing, so it leaves out the energy to get away again afterwards. The binding energy is the free atom's and the empty sheet's, less that of the deepest minimum that counts, which needn't lie on the path. A height is over the sheet's middle plane, as that lies about the atom. ", "empty_sheet": {"cell": "C96", "lattice_constant_A": 2.456, "faces_are_alike": true, "widest_straight_channel_radius_to_the_nuclei_A": 1.54, "cell_moment_muB": 0, "about": "The cell holds two opposed boundaries, 9.7 Å apart. Its sides were relaxed beforehand in another program (our DFT code), and scaled to this lattice constant."}, "free_atom_moment_muB": {"r²SCAN+rVV10": 1.0, "HSE06+D3(BJ)": 1.0, "rev-vdW-DF2": 1.0, "RPBE+D3(0)": 1.0}, "outcome": "In r²SCAN+rVV10 the top lies 3.1 eV over the free atom, so a landed atom leaves the sheet more easily than it passes, unless leaving has as high a barrier, which wasn't calculated.", "energies": {"barrier_from_above_eV": {"r²SCAN+rVV10": 5.18, "HSE06+D3(BJ)": 5.29, "rev-vdW-DF2": 5.16, "RPBE+D3(0)": 5.25}, "binding_energy_eV": {"r²SCAN+rVV10": 2.11, "HSE06+D3(BJ)": 1.9, "rev-vdW-DF2": 2.48, "RPBE+D3(0)": 2.22}, "top_over_the_free_atom_eV": {"r²SCAN+rVV10": 3.08, "HSE06+D3(BJ)": 3.39, "rev-vdW-DF2": 2.68, "RPBE+D3(0)": 3.04}, "deepest_minimum_over_half_a_molecule_of_F₂_eV": {"r²SCAN+rVV10": -1.27, "HSE06+D3(BJ)": -1.14, "rev-vdW-DF2": -1.31, "RPBE+D3(0)": -1.24}, "top_over_half_a_molecule_of_F₂_eV": {"r²SCAN+rVV10": 3.92, "HSE06+D3(BJ)": 4.14, "rev-vdW-DF2": 3.86, "RPBE+D3(0)": 4.01}, "deepest_minimum_over_an_adatom_on_the_perfect_sheet_eV": {"r²SCAN+rVV10": -0.59, "HSE06+D3(BJ)": -0.66, "rev-vdW-DF2": -0.59, "RPBE+D3(0)": -0.68}, "top_over_an_adatom_on_the_perfect_sheet_eV": {"r²SCAN+rVV10": 4.59, "HSE06+D3(BJ)": 4.63, "rev-vdW-DF2": 4.57, "RPBE+D3(0)": 4.57}}, "the_guest's_vibrations_per_cm": {"about": "Harmonic, and negative where imaginary. The sheet is held still, so the top's lowest, which is taken as the one along the path, can be real. Those under about 100, or 200 for H, are within the noise.", "at_the_landing_from_above": [220, 251, 524], "at_the_top": [-249, 543, 880]}, "what_zero_point_energy_would_add_to_the_barrier_eV": 0.03, "rates": {"about": "Passages a second of an atom at the upper landing, by harmonic transition-state theory with no tunnelling: the prefactor times exp(−barrier/kT). The prefactor has only the guest's own vibrations and zero-point energy, with the sheet held still and soft or imaginary modes taken as at least 50 cm⁻¹, so it's rough, by a factor of ten or more. It leaves out getting away on the far side, and the atom's leaving, pairing or etching the sheet by easier ways.", "at_25_C": {"log10_of_the_prefactor_per_s": 12.0, "log10_of_the_rate_per_s": {"r²SCAN+rVV10": -75.6, "HSE06+D3(BJ)": -77.4, "rev-vdW-DF2": -75.2, "RPBE+D3(0)": -76.7}, "spread_in_decades": 2.2}, "at_400_C": {"log10_of_the_prefactor_per_s": 12.2, "log10_of_the_rate_per_s": {"r²SCAN+rVV10": -26.6, "HSE06+D3(BJ)": -27.4, "rev-vdW-DF2": -26.4, "RPBE+D3(0)": -27.1}, "spread_in_decades": 1.0}}, "landing_from_above": {"height_A": 1.82, "nearest_neighbours_A": {"C": [1.48]}, "moment_in_the_guest's_paw_sphere_muB": 0.0, "guest_bader_charge_e": -0.6, "largest_move_of_a_sheet_atom_A": 0.7, "cell_moment_muB": 0}, "top_of_the_path": {"height_A": 0.09, "nearest_neighbours_A": {"C": [1.38, 1.45]}, "moment_in_the_guest's_paw_sphere_muB": 0.0, "guest_bader_charge_e": -0.66, "largest_move_of_a_sheet_atom_A": 1.15, "sheet_bonds_opened": ["C–C from 1.49 to 2.64 Å"], "cell_moment_muB": 0, "energy_of_deforming_the_sheet_alone_eV": 5.63}, "path": {"about": "From above to below, in r²SCAN+rVV10 on the quicker settings and the coarser mesh. Energies count from the landing from above, and the images' include the smearing's entropy. Images are only roughly relaxed, on springs, and can lie a few per cent over a saddle. Of two humps in a hop that mirror each other only one was climbed.", "steps": [{"minimum_eV": 0.0, "height_A": 1.82, "nearest_neighbours_A": {"C": [1.48]}}, {"hop": "not climbed, as it looked far lower than the highest"}, {"minimum_eV": 0.39, "height_A": 1.8, "nearest_neighbours_A": {"C": [1.52]}}, {"hop": "not climbed, as it looked far lower than the highest"}, {"minimum_eV": 0.1, "height_A": 1.76, "nearest_neighbours_A": {"C": [1.49]}}, {"hop": "not climbed, as it looked far lower than the highest"}, {"minimum_eV": 0.37, "height_A": 1.79, "nearest_neighbours_A": {"C": [1.51]}}, {"hop": "climbed", "top_eV": 5.21, "images_height_A": [1.79, 1.71, 1.34, 0.9, 0.43, 0.09, -0.56, -0.9, -1.41, -1.66, -1.68], "images_eV": [0.36, 0.62, 2.56, 3.97, 4.91, 5.21, 4.61, 4.17, 1.47, 0.31, 0.09], "images_cell_moment_muB": [0.5, 0.2, 0.8, 0.0, 0.0, 0.0, 0.0, 0.0, 0.0, 0.0, 0.0]}, {"minimum_eV": 0.1, "height_A": -1.68, "nearest_neighbours_A": {"C": [1.49]}}, {"hop": "not climbed, as it looked far lower than the highest"}, {"minimum_eV": 0.39, "height_A": -1.73, "nearest_neighbours_A": {"C": [1.52]}}, {"hop": "not climbed, as it looked far lower than the highest"}, {"minimum_eV": 0.0, "height_A": -1.73, "nearest_neighbours_A": {"C": [1.48]}}], "crosses_this_far_from_the_axis_A": 0.9}, "structures": {"about": "Cartesian positions in Å, from r²SCAN+rVV10, of the guest and then of 30 of the sheet's atoms about its way.", "cell": [[13.058, 0.0, 0.0], [0.0, 19.357, 0.0], [0.0, 0.0, 14.0]], "empty": ["C -3.27 2.38 0.03", "C -2.79 1.11 0.04", "C -1.43 0.72 0.04", "C 0.95 1.39 0.03", "C -0.44 1.71 0.03", "C 5.10 -0.72 0.04", "C 1.84 2.52 0.02", "C 1.38 3.87 0.01", "C -2.31 3.41 0.01", "C -0.92 3.08 0.02", "C 0.00 4.16 0.01", "C 3.74 -1.11 0.04", "C 3.26 2.38 0.03", "C 3.26 -2.38 0.03", "C 4.22 -3.41 0.02", "C -2.31 -3.41 0.02", "C 2.89 0.00 0.04", "C 1.50 0.00 0.03", "C 3.74 1.11 0.04", "C 5.10 0.72 0.04", "C 1.84 -2.52 0.02", "C -0.44 -1.71 0.03", "C 0.95 -1.39 0.03", "C -0.92 -3.08 0.02", "C 0.00 -4.16 0.01", "C 1.38 -3.87 0.01", "C -1.43 -0.72 0.04", "C -3.64 0.00 0.04", "C -2.79 -1.11 0.04", "C -3.27 -2.38 0.03"], "landing_from_above": ["F -1.20 -0.69 2.21", "C -3.27 2.37 0.10", "C -2.77 1.10 0.29", "C -1.43 0.74 0.35", "C 0.95 1.38 0.19", "C -0.45 1.71 0.21", "C 5.09 -0.73 0.15", "C 1.84 2.52 0.13", "C 1.38 3.87 0.04", "C -2.31 3.40 0.03", "C -0.92 3.08 0.07", "C 0.00 4.16 0.00", "C 3.74 -1.11 0.16", "C 3.26 2.38 0.14", "C 3.25 -2.38 0.07", "C 4.21 -3.41 0.02", "C -2.32 -3.41 0.21", "C 2.89 0.00 0.20", "C 1.50 0.01 0.20", "C 3.74 1.11 0.20", "C 5.10 0.72 0.17", "C 1.84 -2.52 0.06", "C -0.43 -1.72 0.26", "C 0.93 -1.38 0.16", "C -0.91 -3.08 0.17", "C 0.00 -4.15 0.02", "C 1.38 -3.86 0.00", "C -1.40 -0.71 0.74", "C -3.64 -0.01 0.38", "C -2.82 -1.11 0.53", "C -3.28 -2.37 0.33"], "top_of_the_path": ["F 0.80 -0.46 0.79", "C -3.22 2.37 0.28", "C -2.74 1.09 0.47", "C -1.37 0.69 0.63", "C 1.03 1.71 0.84", "C -0.41 1.78 0.64", "C 5.07 -0.70 0.53", "C 1.94 2.77 0.65", "C 1.44 4.03 0.32", "C -2.28 3.43 0.21", "C -0.89 3.13 0.38", "C 0.03 4.23 0.23", "C 3.72 -1.07 0.74", "C 3.35 2.51 0.64", "C 3.22 -2.38 0.57", "C 4.17 -3.41 0.27", "C -2.42 -3.52 0.24", "C 3.00 0.14 0.97", "C 1.72 0.54 1.02", "C 3.86 1.23 0.81", "C 5.16 0.76 0.56", "C 1.82 -2.71 0.61", "C -0.61 -1.97 0.70", "C 0.74 -1.90 0.86", "C -1.05 -3.28 0.42", "C -0.06 -4.29 0.25", "C 1.34 -4.02 0.33", "C -1.46 -0.81 0.66", "C -3.62 -0.01 0.43", "C -2.81 -1.15 0.50", "C -3.32 -2.42 0.32"]}, "run_times": ["r²SCAN+rVV10 relaxations of the perfect sheet's unit in VASP, at eight lattice constants (2 atoms): 292 s on 8 vCPUs (AMD EPYC).", "r²SCAN+rVV10 relaxation in VASP, with any trials of other spin states, 8 runs (96 to 97 atoms): 1,489 to 15,332 s each on 16 vCPUs (AMD EPYC, Intel Xeon).", "a search for resting places and paths, by the learned potential PET-MAD-S 1.6 (97 atoms): 745 s on 8 vCPUs (Intel Xeon).", "r²SCAN+rVV10 relaxation of one image across its path, in VASP, 9 runs (97 atoms): 1,214 to 4,302 s each on 16 vCPUs (AMD EPYC).", "r²SCAN+rVV10 search for a saddle in VASP, with the guest's vibrations and any trials of other spin states there (97 atoms): 7,239 s on 16 vCPUs (AMD EPYC).", "single points in VASP, with any trials of other spin states, by r²SCAN+rVV10, rev-vdW-DF2, RPBE+D3(0), 3 runs (96 to 97 atoms): 6,090 to 15,233 s each on 16 vCPUs (AMD EPYC, Intel Xeon).", "single points in VASP, with any trials of other spin states, by r²SCAN+rVV10, HSE06+D3(BJ), 3 runs (96 to 97 atoms): 2,837 to 13,706 s each on 32 vCPUs (AMD EPYC, Intel Xeon).", "single points in VASP, with any trials of other spin states, by r²SCAN+rVV10 (96 atoms): 3,654 s on 16 vCPUs (AMD EPYC).", "the guest's vibrations by finite differences, in r²SCAN+rVV10, in VASP (97 atoms): 1,094 s on 16 vCPUs (Intel Xeon).", "single points in VASP, with any trials of other spin states, by r²SCAN+rVV10, rev-vdW-DF2, RPBE+D3(0), 2 runs (1 to 2 atoms): 261 to 611 s each on 8 vCPUs (AMD EPYC, Intel Xeon).", "single points in VASP, with any trials of other spin states, by r²SCAN+rVV10, HSE06+D3(BJ), 2 runs (1 to 2 atoms): 191 to 376 s each on 8 vCPUs (AMD EPYC, Intel Xeon).", "single points in VASP, with any trials of other spin states, by r²SCAN+rVV10 (1 atoms): 207 s on 8 vCPUs (AMD EPYC).", "r²SCAN+rVV10 relaxation in VASP, with any trials of other spin states (2 atoms): 161 s on 8 vCPUs (Intel Xeon)."]}